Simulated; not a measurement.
{"formula": "Pd15Cu4Ag", "space_group": "P4/mmm", "property": "orbital make-up of the electronic states", "method": {"name": "r²SCAN, with Löwdin's projections of the states", "program": "our DFT code", "known_error": "In our tests on 61 crystals, our DFT code and VASP agreed within 0.05 eV on a centre and 1 point on a share nine times in ten, but another choice of orbitals often changes a share by 10 to 60% of itself, and typically moves a centre by 0.1 eV, or by 0.3 for an early metal's d and 0.7 for a metal's p."}, "notes": ["Our DFT code projects the states on free atoms' orbitals, made orthogonal by Löwdin's method, and our own script averages over energy, so counts and shares are approximate.", "A shell's centre is the mean energy of the middle 80% of its filled states, over all its element's atoms, and its marks are the means around their 10% and 90% points. Its count includes its share of the bonds, so a formally empty shell has one too.", "Energies are from the Fermi level, and states are counted down to −12 eV. A shell may have gaps between its marks, so its centre is a mean and needn't be a level. Weight in a distant band can pull a mark far out, and the centre too.", "Densities of states are of both spins, and are converged to about 5%, except beside narrow peaks and in dips. Those at the Fermi level are averaged over about 0.1 eV, so beside a steep edge they take in its tail.", "The rest of the states lies in shells that aren't named, such as most elements' outer s, or in no orbital, as between the atoms. Most metals' empty p shells aren't projected on, so their neighbours' counts and shares take in part of that weight."], "structure": {"cell": {"a": 3.871, "c": 19.204}, "sites": [["Pd", "1a", 0, 0, 0], ["Pd", "2e", 0, 0.5, 0.5], ["Pd", "2g", 0, 0, 0.2045], ["Pd", "2g", 0, 0, 0.4014], ["Pd", "4i", 0, 0.5, 0.1061], ["Pd", "4i", 0, 0.5, 0.3029], ["Cu", "2h", 0.5, 0.5, 0.2043], ["Cu", "2h", 0.5, 0.5, 0.4015], ["Ag", "1c", 0.5, 0.5, 0]], "relaxed_in": "r²SCAN", "starting_structure": "a calculated one from the Alexandria database"}, "values": {"filled_shells": {"Pd 4d": {"electrons_per_atom": 9.3, "centre_eV": -2.59, "lower_mark_eV": -4.7, "upper_mark_eV": -0.6}, "Cu 3d": {"electrons_per_atom": 9.8, "centre_eV": -2.03, "lower_mark_eV": -3.7, "upper_mark_eV": -0.7}, "Ag 4d": {"electrons_per_atom": 9.8, "centre_eV": -4.33, "lower_mark_eV": -5.4, "upper_mark_eV": -1.9}}, "states_at_the_fermi_level_per_eV_per_atom": 1.06, "mean_states_per_eV_per_atom_in_ranges_from_the_fermi_level": {"−1.5 to 0 eV": 1.83, "−0.3 to 0 eV": 0.98, "0 to 0.3 eV": 0.83, "0 to 1.5 eV": 0.4}, "shares_at_the_fermi_level_percent": {"Pd 4d": 88, "Cu 3d": 3, "the rest": 9}, "states_at_the_fermi_level_per_eV_per_atom_of_its_element": {"Pd 4d": 1.25, "Cu 3d": 0.15, "Ag 4d": 0.063}}, "ground_state": {"method": "r²SCAN", "program": "our DFT code", "energy_above_hull_meV_per_atom": 3, "magnetic_order": "none"}, "notes_on_the_results": {"notes": ["Within 1.5 eV of the Fermi level the density of states, per eV and atom and averaged over about 0.1 eV, is highest (3.01) at −0.70 eV. Within 1.5 eV of the Fermi level it is lowest (0.23) at +0.90 eV."]}, "run_times": {"this_property": ["Our DFT code, r²SCAN single point with density of states (20 atoms, 243 k-points, 1,156-point k-mesh for the density of states): 35 s on 16 vCPUs (AMD EPYC)."]}}